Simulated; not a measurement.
{"formula": "ZrTaN3", "space_group": "Pnma", "property": "effective masses", "method": {"name": "r²SCAN without spin–orbit coupling or phonons, as the bare bands' conductivity masses, averaged over each edge's carriers at 300 K", "program": "The DFT code and BoltzTraP2 26.3.1"}, "notes": ["A carrier's mass is the harmonic mean over directions.", "The distance to the next band is the least at one k-point, among the states within 0.1 eV of the edge.", "Coordinates of k are in the reciprocal axes of the conventional cell."], "caution": "Some of these results are doubtful; see the notes after them.", "values": {"electron_mass_mₑ": 0.95, "electron_masses_by_direction_mₑ": {"along c": 0.74, "along b": 0.88, "along a": 1.5}, "electron_density_of_states_mass_mₑ": 1.5, "effective_density_of_conduction_states_at_300_K_per_cm3": 4.4e+19, "conduction_bottom_at": "near k = (0.1, 0, 0)", "distance_to_the_next_conduction_band_eV": 0.48, "hole_mass_mₑ": 0.53, "hole_masses_by_direction_mₑ": {"along c": 0.37, "along a": 0.46, "along b": 1.4}, "hole_density_of_states_mass_mₑ": 0.62, "effective_density_of_valence_states_at_300_K_per_cm3": 1.2e+19, "valence_top_at": "Γ", "distance_to_the_next_valence_band_eV": 0.59}, "structure": {"cell": {"a": 5.736, "b": 3.095, "c": 12.09}, "sites": [["Zr", "4c", 0.158, 0.25, 0.2024], ["Ta", "4c", 0.2552, 0.25, 0.9499], ["N", "4c", 0.0323, 0.25, 0.3996], ["N", "4c", 0.1432, 0.25, 0.785], ["N", "4c", 0.3717, 0.25, 0.562]], "relaxed_in": "r²SCAN", "starting_structure": "a calculated one from the Alexandria database"}, "ground_state": {"method": "r²SCAN", "program": "dft", "energy_above_hull_meV_per_atom": 54, "magnetic_order": "none"}, "notes_on_the_results": {"notes": ["HSE06 puts the conduction bottom at Γ, so the electrons' masses may differ from these.", "The gap of these bands, 0.16 eV, is well under HSE06's with spin–orbit coupling, 0.48, so their edges may be other states than the real ones, or have other shapes.", "The remaining notes are on the crystal's structure and ground state.", "In r²SCAN, a gap as narrow as this crystal's is often half the real one, or less."], "on_the_method": {"known_error": "These bands' gap is far from HSE06's, which our tests don't cover, and a light band's mass can then be off by a factor of two or more."}}, "run_times": {"this_property": ["r²SCAN single point with band energies, 6 runs (20 atoms, 112 k-points): from 11 s (bands at 56 k-points) to 22 s (bands at 320 k-points) on 16 vCPUs (AMD EPYC), summing to 92 s.", "r²SCAN single point with band energies (20 atoms, 112 k-points, bands at 1 k-point): 16 s on 4 vCPUs (AMD EPYC).", "BoltzTraP2, band interpolation and Boltzmann transport (20 atoms, 4 bands, 560 irreducible k-points): 24 s on 4 vCPUs (AMD EPYC).", "Together these used 27 vCPU-minutes."]}}